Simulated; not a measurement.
{"formula": "Mg3ZrCo8", "space_group": "P3m1", "property": "magnetocrystalline anisotropy and orbital moments", "method": {"name": "r²SCAN with spin–orbit coupling, in the projected form, by second variation, summed by tetrahedra, without the spins' canting", "program": "dft", "known_error": "On 20 ferromagnetic metals in our tests, given their measured structures and orders, it had the measured easy direction for 16 and the anisotropy constant within a factor of two for 10, but another order can reverse its sign. r²SCAN has no unique form for spins that can tilt. On 60 random magnets with small cells, in the DFT code but with smearing, older PAW data and coarser k-meshes, the spin–orbit part in its multicollinear form, which we trust less, differed from the projected form's by a median of 21%, and had the other sign for 6."}, "notes": ["The anisotropy field is 2K/M, the magnetic hardness is √(K/μ₀M²), and the bound on the energy product is for a coercivity as large as that field.", "The anisotropy is for 0 K, and includes the dipolar energy. We haven't tested the orbital moments against measurements.", "An element's sites are numbered as they come in the structure.", "The remaining notes are on the crystal's structure and ground state.", "r²SCAN puts the magnetic metals Cr, Fe and Co too low in energy beside many of their compounds, so one that has been made can seem unstable, most of all where that element is among its competing phases.", "r²SCAN can give a metal moments that are too large, or that the real one lacks, and can choose the wrong order."], "values": {"anisotropy_constant_MJ_per_m3": 1.24, "anisotropy_energy_meV_per_magnetic_atom": 0.16, "easy_axis": "c", "direction_is_clear_of_the_k_point_error": true, "anisotropy_field_T": 3.6, "magnetic_hardness_parameter": 1.43, "bound_on_the_energy_product_kJ_per_m3": 152, "spin_magnetisation_T": 0.87, "orbital_moments_μB": {"spins along c": {"Zr": -0.02, "Co1": 0.1, "Co2": 0.112, "Co3": 0.09, "Co4": 0.091}, "spins along a": {"Zr": -0.02, "Co1": 0.086, "Co2": 0.087, "Co3": 0.085, "Co4": 0.086}}}, "structure": {"cell": {"a": 4.84, "c": 7.913}, "sites": [["Mg", "1a", 0, 0, 0], ["Mg", "1a", 0, 0, 0.3689], ["Mg", "1b", "1/3", "2/3", 0.4828], ["Zr", "1b", "1/3", "2/3", 0.8631], ["Co", "1c", "2/3", "1/3", 0.4326], ["Co", "1c", "2/3", "1/3", 0.9275], ["Co", "3d", 0.4985, 0.5015, 0.179], ["Co", "3d", 0.8366, 0.1634, 0.678]], "relaxed_in": "r²SCAN", "starting_structure": "a calculated one from the Alexandria database"}, "ground_state": {"method": "r²SCAN", "program": "dft", "energy_above_hull_meV_per_atom": 11, "magnetic_order": "ferromagnetic"}, "notes_on_the_results": {"notes": ["Spin–orbit coupling is added to the collinear state by second variation. In r²SCAN the spin moments within atomic spheres are Mg1 −0.09, Mg2 −0.10, Mg3 −0.08, Zr −0.42, Co1 1.88, Co2 1.75, Co3 1.83, Co4 1.72 μB. The magnetic atoms are taken to be those of Co1, Co2, Co3 and Co4.", "The easy axis is c. Spins at right angles to it, along a, cost 0.155 meV per magnetic atom more, so K = 1.24 MJ/m³, to within about 0.08 from the k-points and how they are summed.", "In meV per magnetic atom, the energy along a less that along c is made of +0.135 from spin–orbit coupling in second variation with smearing, +0.020 from removing the smearing and +0.000 from the dipolar fields between the atoms (without a sample's shape). Half the change in each element's spin–orbit energy is Mg +0.000, Zr −0.004, Co +0.137. That splits what two elements cause together equally between them, and would add up to the first part if second order were exact.", "Orbital moments are means over a site's atoms, projected on orthogonalised (Löwdin) atomic orbitals, in second variation, and positive where parallel to the atom's spin.", "The dipolar part is summed over the spin density of the run without spin–orbit coupling. It leaves out each atom's field on itself, taking an atom to be all the points that lie nearest to it.", "In its projected form, r²SCAN sees the spin density only along the direction that is being tested, so a tilt of the spins away from that direction has no exchange field. Symmetry lets the spins cant when they lie along some of these directions. The projected form leaves out the energy of that canting, which can exceed the whole anisotropy, and reverse its sign.", "The finest k-mesh has 7,776 points. The directions' energies are summed on it by tetrahedra, which have no smearing but converge more slowly with the k-mesh. The density, the spin and orbital moments and the elements' shares have a Gaussian smearing of 0.1 eV. The PAW data and the cutoff, of 561 eV, are the defaults of the DFT code."]}, "run_times": {"this_property": ["r²SCAN single point (12 atoms, 288 k-points, spin-polarised): 63 s on 4 vCPUs (Intel Xeon).", "NumPy and SciPy, dipolar sum over the spin density: 7 s on 4 vCPUs (Intel Xeon).", "r²SCAN single point with force-theorem magnetic anisotropy, continued from the converged state, 2 runs (12 atoms, 288 k-points, spin-polarised): 10 min (2,304-point k-mesh for the non-self-consistent bands) and 22 min (7,776-point k-mesh for the non-self-consistent bands) on 4 vCPUs (Intel Xeon).", "Together these used 2.2 vCPU-hours."]}}